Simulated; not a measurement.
{"material": "YNiGa2", "space_group": "Cmcm (63)", "method": "Plane-wave PAW DFT in our DFT code, on a perfect, fully ordered crystal, which may really be disordered, or stable only at another pressure or temperature. The main method, r²SCAN, relaxed it at 0 K within its space group, and searched its primitive cell for a lower electronic or magnetic state. Its Fermi surface is in r²SCAN, PBEsol, LAK (the meta-GGA of Lebeda, Aschebrock and Kümmel), HSE06 and r²SCAN with spin–orbit coupling, all from that structure and any moments, with no further search. Spin–orbit coupling is left out unless it's named. The interpolated bands were cut into sheets at a row of energies, for a thermal mean at 295 K, and Chambers's formula was summed over the electrons' semiclassical orbits on them, without magnetic breakdown. Except in any section on phonons, the scattering isn't calculated. Every state is assumed to have either the same mean free path λ or the same relaxation time, whose size then cancels from the weak-field Hall coefficient. In r²SCAN with spin–orbit coupling the sheets are the program's coarser ones, since the run with the usual ones failed. The Hall tensors for assumed scattering in r²SCAN with spin–orbit coupling, at 295 K, and any bands' parts of them, come instead from further runs, in which our own code summed the weak-field limit of Chambers's formula over the sheets' triangles, with no orbits. Those sheets were cut at the usual accuracy, though in r²SCAN with spin–orbit coupling without the program's optional refinement.", "definitions": "The Hall tensor R is that of E = (R B) × J, and is negative for electrons. Its mean is a third of its trace. The Hall density is 1/|eR|, from that mean, and counts the carriers only for a single round pocket. ρλ is the resistivity times an equal path, and its mean is that of the mean conductivity. The Hall mobility is the size of the mean R over the mean resistivity, so in an anisotropic metal it mixes directions. It's left out where the anisotropy is extreme, or puts it above the mobility for every choice of axes. The ballistic conductance is per area of the named plane. x lies along a, y in the plane of a and b, and z at right angles to both.", "tests": "Our tests, as shares of a Hall tensor's largest component (or of 0.5e-10 m³/C, if that is more), for assumed scattering: in the main method, finer meshes and sheets moved about 4,000 metals' tensors at 0 K by a median 0.3%, about one in 100 by over 10%, and the worst by 56%. Our own sum over the triangles stands in for the orbits where the usual sheets failed, where ρλ differs over tenfold between directions, or where the tensors at 0 and 295 K lie very far apart. In PBEsol, VASP with BoltzTraP2 repeated 131 cells of up to 8 atoms within a median 2.5% for equal paths and 5% for equal times, though a tenth were over about 20% off, and the worst 73%. The finer settings moved the mean transverse magnetoresistance at 100 T nm by a median 0.3% of itself and up to 20%, where it's over 0.001%. HSE06's k-mesh is twice as coarse as the others', and neither it nor the phonons' meshes were tested.", "lab_check": "Our Hall coefficients missed their lab check, which was fixed beforehand for equal paths. In 15 nonmagnetic compounds at room temperature, two of them silicides and none an aluminide, the main method's differed from the measured ones by a median 59%, with one sign wrong, and 5 of 14 elements' signs were wrong too. For equal times the compounds' differed by 57%, with no sign wrong. With the phonons' own scattering they differed by 39%, with no sign wrong, in the 14 that gave a value. Most of the measurements are of films or were read off figures, and three doubtful ones were left out. Other studies of three of our worst misses, which we looked for only afterwards, differ from those used by up to tenfold and lie nearer to ours, so these figures may overstate our errors up to twofold.", "series": ["Crystals in Cmcm with 4 Ga, 2 Ni and 2 X in the primitive cell: Hall coefficients", "Crystals in Cmcm with 2 Ni, 2 Y and 4 X in the primitive cell: Hall coefficients"], "doubts": ["Some of these results are doubtful; see the notes after them."], "with_the_phonons'_scattering": "Its phonons weren't calculated, so its stability is unchecked too.", "Hall_coefficient_at_295_K_for_assumed_scattering_1e-10_m3_C": {"r²SCAN": {"equal_mean_free_paths": {"field along a": 0.191, "field along b": 4.5, "field along c": 2.65, "mean": 2.44}, "equal_relaxation_times": {"field along a": 0.768, "field along b": 2.83, "field along c": 3.77, "mean": 2.46}}, "PBEsol": {"equal_mean_free_paths": {"field along a": 0.204, "field along b": 4.49, "field along c": 2.68, "mean": 2.46}, "equal_relaxation_times": {"field along a": 0.766, "field along b": 2.47, "field along c": 3.92, "mean": 2.38}}, "LAK": {"equal_mean_free_paths": {"field along a": 0.179, "field along b": 4.44, "field along c": 2.71, "mean": 2.44}, "equal_relaxation_times": {"field along a": 0.799, "field along b": 2.96, "field along c": 3.79, "mean": 2.52}}, "HSE06": {"equal_mean_free_paths": {"field along a": 1.4, "field along b": 5.0, "field along c": 2.57, "mean": 2.99}, "equal_relaxation_times": {"field along a": 0.752, "field along b": 3.7, "field along c": 3.82, "mean": 2.76}}, "r²SCAN with spin–orbit coupling": {"equal_mean_free_paths": {"field along a": -0.078, "field along b": 4.55, "field along c": 2.71, "mean": 2.39}, "equal_relaxation_times": {"field along a": 0.794, "field along b": 2.93, "field along c": 3.76, "mean": 2.5}}}, "its_mean_for_equal_paths": {"sign": "All 5 methods with a value have it positive, though they share that assumption.", "range_across_methods_1e-10_m3_C": 0.6, "as_percent_of_their_mean_size": 24.0}, "from_that_mean": {"r²SCAN": {"sign": "as of holes", "Hall_density_1e22_per_cm3": 2.55, "Hall_density_per_atom": 0.437, "Hall_mobility_for_each_nm_of_path_cm2_V_s": 1.39}, "PBEsol": {"sign": "as of holes", "Hall_density_1e22_per_cm3": 2.54, "Hall_density_per_atom": 0.435, "Hall_mobility_for_each_nm_of_path_cm2_V_s": 1.4}, "LAK": {"sign": "as of holes", "Hall_density_1e22_per_cm3": 2.56, "Hall_density_per_atom": 0.438, "Hall_mobility_for_each_nm_of_path_cm2_V_s": 1.39}, "HSE06": {"sign": "as of holes", "Hall_density_1e22_per_cm3": 2.09, "Hall_density_per_atom": 0.358, "Hall_mobility_for_each_nm_of_path_cm2_V_s": 1.73}, "r²SCAN with spin–orbit coupling": {"sign": "as of holes", "Hall_density_1e22_per_cm3": 2.61, "Hall_density_per_atom": 0.447, "Hall_mobility_for_each_nm_of_path_cm2_V_s": 1.35}}, "by_band_in_r²SCAN_for_equal_paths": {"about": "The bands near the Fermi level, upwards in energy, but for those with next to no part. Two that a screw axis sticks together on a face of the zone count as one.", "bands": [{"percent_of_the_conductivity": 23.8, "part_of_the_mean_Hall_coefficient_1e-10_m3_C": 2.13}, {"percent_of_the_conductivity": 76.2, "part_of_the_mean_Hall_coefficient_1e-10_m3_C": 0.31}]}, "magnetoresistance": {"about": "The rise of the resistivity in a field, in % and to no finer than 0.001, for equal paths. It depends only on the field times the path. A mean is over fields and currents along x, y and z. These values have no lab check.", "transverse_mean": {"r²SCAN": {"100 T nm": 0.99, "1000 T nm": 24.0}, "PBEsol": {"100 T nm": 0.98, "1000 T nm": 24.0}, "LAK": {"100 T nm": 0.98, "1000 T nm": 23.0}, "HSE06": {"100 T nm": 1.3, "1000 T nm": 26.0}, "r²SCAN with spin–orbit coupling": {"100 T nm": 1.3, "1000 T nm": 30.0}}, "longitudinal_mean": {"r²SCAN": {"100 T nm": 0.24, "1000 T nm": 6.7}, "PBEsol": {"100 T nm": 0.27, "1000 T nm": 7.2}, "LAK": {"100 T nm": 0.24, "1000 T nm": 6.6}, "HSE06": {"100 T nm": 0.31, "1000 T nm": 7.4}, "r²SCAN with spin–orbit coupling": {"100 T nm": 0.24, "1000 T nm": 6.4}}, "in_r²SCAN_at_100_T_nm": {"field along x": {"current along x": 0.12, "current along y": 0.6, "current along z": 1.2}, "field along y": {"current along x": 0.41, "current along y": 0.2, "current along z": 2.1}, "field along z": {"current along x": 0.38, "current along y": 1.3, "current along z": 0.41}}}, "Fermi_surface": {"r²SCAN": {"rho_lambda_1e-16_ohm_m2": {"along a": 11.9, "along b": 21.6, "along c": 25.4, "mean": 17.7}, "mean_speed_1e5_m_s": 5.79, "ballistic_conductance_1e15_S_m2": {"(001)": 0.311, "(100)": 0.536, "(010)": 0.333, "(110)": 0.52, "(101)": 0.496, "(011)": 0.359, "(111)": 0.487}}, "PBEsol": {"rho_lambda_1e-16_ohm_m2": {"along a": 11.8, "along b": 21.1, "along c": 25.5, "mean": 17.5}, "mean_speed_1e5_m_s": 5.36, "ballistic_conductance_1e15_S_m2": {"(001)": 0.307, "(100)": 0.539, "(010)": 0.34, "(110)": 0.524, "(101)": 0.498, "(011)": 0.361, "(111)": 0.49}}, "LAK": {"rho_lambda_1e-16_ohm_m2": {"along a": 12.0, "along b": 21.3, "along c": 25.0, "mean": 17.6}, "mean_speed_1e5_m_s": 5.87, "ballistic_conductance_1e15_S_m2": {"(001)": 0.314, "(100)": 0.532, "(010)": 0.336, "(110)": 0.517, "(101)": 0.493, "(011)": 0.364, "(111)": 0.485}}, "HSE06": {"rho_lambda_1e-16_ohm_m2": {"along a": 12.0, "along b": 20.9, "along c": 23.6, "mean": 17.3}, "mean_speed_1e5_m_s": 6.67, "ballistic_conductance_1e15_S_m2": {"(001)": 0.326, "(100)": 0.537, "(010)": 0.343, "(110)": 0.522, "(101)": 0.499, "(011)": 0.377, "(111)": 0.492}}, "r²SCAN with spin–orbit coupling": {"rho_lambda_1e-16_ohm_m2": {"along a": 11.8, "along b": 21.6, "along c": 25.8, "mean": 17.7}, "mean_speed_1e5_m_s": 5.75, "ballistic_conductance_1e15_S_m2": {"(001)": 0.305, "(100)": 0.536, "(010)": 0.333, "(110)": 0.52, "(101)": 0.496, "(011)": 0.357, "(111)": 0.487}}}, "at_0_K": {"Hall_coefficient_1e-10_m3_C": {"r²SCAN": {"equal_mean_free_paths": {"field along a": -0.752, "field along b": 4.63, "field along c": 2.71, "mean": 2.2}, "equal_relaxation_times": {"field along a": 0.655, "field along b": 2.56, "field along c": 3.76, "mean": 2.33}}}, "largest_change_of_a_component_with_finer_meshes_and_sheets_in_r²SCAN": {"equal_mean_free_paths": {"1e-10_m3_C": 0.005, "percent_of_the_largest_component": 0.1}, "equal_relaxation_times": {"1e-10_m3_C": 0.008, "percent_of_the_largest_component": 0.2}}}, "copper_calculated_likewise": {"Hall_coefficient_at_295_K_1e-10_m3_C": {"with_the_phonons'_scattering": {"r²SCAN": -0.399, "PBEsol": -0.389, "RPBE": -0.477}, "equal_mean_free_paths": {"r²SCAN": -0.357, "PBEsol": -0.358, "LAK": -0.35, "HSE06": -0.375}, "equal_relaxation_times": {"r²SCAN": -0.452, "PBEsol": -0.453, "LAK": -0.444, "HSE06": -0.472}}, "transverse_magnetoresistance_at_100_T_nm_percent": {"r²SCAN": 0.027, "PBEsol": 0.027, "LAK": 0.027, "HSE06": 0.028}}, "structure_in_r²SCAN": {"conventional_cell": {"lengths_A": [4.0687, 10.1722, 6.6242], "angles_deg": [90.0, 90.0, 90.0]}, "primitive_vectors_A": [[2.0344, -5.0861, 0.0], [2.0344, 5.0861, 0.0], [0.0, 0.0, 6.6242]], "fractional_sites": [["Y", 0.9313, 0.0687, 0.25], ["Y", 0.0687, 0.9313, 0.75], ["Ni", 0.2118, 0.7882, 0.25], ["Ni", 0.7882, 0.2118, 0.75], ["Ga", 0.6494, 0.3506, 0.0551], ["Ga", 0.3506, 0.6494, 0.5551], ["Ga", 0.6494, 0.3506, 0.4449], ["Ga", 0.3506, 0.6494, 0.9449]]}, "notes_on_the_results": {"doubts": ["In HSE06 the program warned of a possible lower state, with a gap or unpaired spins, though true metals can get that warning too. None was searched for.", "In r²SCAN its ρλ differs 2.1-fold between directions, so a polycrystal's Hall coefficient can lie far from this mean."]}, "run_times": ["r²SCAN relaxation of the crystal, with a search for lower electronic states, in our DFT code (8 atoms): 143 s on 32 vCPUs (AMD EPYC).", "r²SCAN Fermi sheets at 295 K, with their orbits in a magnetic field, in our DFT code (8 atoms): 116 s on 16 vCPUs (Intel Xeon).", "r²SCAN Fermi sheets at 0 K, with their orbits in a magnetic field, in our DFT code, 2 runs (8 atoms): 34 to 48 s each on 16 vCPUs (AMD EPYC, Intel Xeon).", "PBEsol Fermi sheets at 295 K, with their orbits in a magnetic field, in our DFT code (8 atoms): 84 s on 16 vCPUs (Intel Xeon).", "LAK Fermi sheets at 295 K, with their orbits in a magnetic field, in our DFT code (8 atoms): 100 s on 16 vCPUs (AMD EPYC).", "HSE06 Fermi sheets at 295 K, with their orbits in a magnetic field, in our DFT code (8 atoms): 274 s on 16 vCPUs (Intel Xeon).", "r²SCAN with spin–orbit coupling Fermi sheets at 295 K, with their orbits in a magnetic field, in our DFT code, in which at least one calculation stopped for want of memory: 359 s on 16 vCPUs (AMD EPYC).", "r²SCAN with spin–orbit coupling Fermi sheets at 295 K, with their orbits in a magnetic field, in our DFT code (8 atoms): 287 s on 16 vCPUs (Intel Xeon).", "r²SCAN with spin–orbit coupling Fermi sheets at 295 K, for the sum over their triangles, in our DFT code (8 atoms): 155 s on 16 vCPUs (Intel Xeon)."]}